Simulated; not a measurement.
{"series": "the passivants of one N vacancy (at N253, a vacancy of N) in a stack of Si₃N₄ on the polar faces of GaN, by the passivant", "what_changes": "the passivant", "about": "These values are gathered from the members' own records, and the series may have further members that aren't given here. A pair of members is compared in the methods that have both. The methods disagree on it if two put it in opposite orders, each by more than any stated margin, and it's otherwise too close to tell if one is within that margin. Signs are counted likewise. A percentage is null where the mean size is within the margin. Agreement between methods doesn't show that they're right.", "quantities": [{"quantity": "the binding energy against the free atoms or radicals, in eV, with the Fermi level at mid-gap in GaN"}, {"quantity": "the energy that passivation takes up, in eV, with atoms exchanged with their elements and the Fermi level at mid-gap in GaN"}, {"quantity": "the level +3/+1 with the passivant, in eV over the valence edge of GaN", "methods_and_checks": ["Plane-wave PAW DFT, with waves that fade out about a cutoff of 510 eV and end at 561, the one k-point (¼, ¼, ¼) and 0.01 eV of Gaussian smearing. The meta-GGA r²SCAN and the screened hybrid HSE06 each relaxed all the atoms, at a fixed lattice. The learned potential PET-MAD proposed the forms. Each defect is in its lowest held charge, and a group such as OH is whole unless a note says otherwise. A layer's band edges are calculated apart, in the same functional on a k-mesh, and lined up by the potential at its inner atoms. They are the bulk material's, and lack a thin layer's confinement, though a monolayer's are those of the lone sheet. A crystal's have r²SCAN's shift from spin–orbit coupling, which nothing else has, and a glass's lie in the tails of its bands. Against 10 measured activation energies of H₂'s reaction with dangling bonds and of the H's loss, with zero-point terms, HSE06 was 0.35 eV off on average (16% of their size). That missed our marks, but beat predicting no change between like cases. The others' mean misses were: HISS 0.36 eV (17%), r²SCAN 0.39 eV (18%). At the Si and Ge of a channel, its barriers counted from H₂ in the gas were on average 0.33 eV too low (21%), and its energies to free an H atom 0.48 eV too high (18%). Some of the measured barriers count from H₂ dissolved in the oxide, which could move that first error by 0.1 eV (6%) either way. Those are all in Si, SiGe, SiC or SiO₂, and no other material's, passivant's or step's energy was checked. r²SCAN's anharmonic X–H stretches were on average 2.6% from 12 measured ones, some of them on free surfaces. That failed our check, as it did no better between like cases than predicting no change. Against 10 measured levels of dangling bonds at Si and SiC under SiO₂, HSE06 was 0.58 eV off on average (28% of the gap). That failed our check, as it did no better between like cases than predicting no change. On Si its +1/0 levels were on average 0.31 eV too low (28%), and its 0/−1 levels 0.13 eV too high (12%). On SiC those of a C adatom over a second-layer C, which may not be the measured centre, were 2.01 eV too high (62%). On the hollow site, which was tried afterwards, its +1/0 level was 0.43 eV too low (13%), and its 0/−1 level 0.92 eV too high (28%). Against 46 measured levels of main-group defects in bulk crystals, placed in the middle of such stacks' channels, HSE06 gave a value for 43, and was 0.13 eV off on average (7% of the gap). That missed our marks, but beat predicting no change between like cases. Against 24 measured levels of transition metals placed likewise, HSE06 was 0.18 eV off on average (13% of the gap). That passed our check. Against 9 measured levels in insulators, which are less surely assigned, HSE06 gave a value for 7, and was 0.54 eV off on average (8% of the insulator's calculated gap), mostly too low. That missed our marks, but beat predicting no change between like cases. Against 36 measured valence offsets at insulators, HSE06 was 0.73 eV off on average (36% of their size), mostly too low. That missed our marks, but beat predicting no change between like cases. HSE06's isotropic hyperfine couplings were a median of 22% from 9 measured ones. That missed our marks, but beat predicting no change between like cases. For Si₃N₄ on the polar faces of GaN, the HSE06 barrier for holes from amorphous Si₃N₄ into GaN, at its (0001) face, is 0.10 eV (23%) over the median of 4 laboratories' measurements, which span 1.6 eV. For Si₃N₄ on the polar faces of GaN, the HSE06 barrier for holes from GaN into amorphous Si₃N₄, at its (000-1) face, is 0.51 eV (11% of the latter layer's calculated gap) under the median of 2 laboratories' measurements. At the nitride's K centre (a dangling bond on Si with three N behind it), HSE06 had the neutral's spin on that Si, as measured, at 6 of 6 sites, and the measured negative U at 2 of 6 sites (with no value at 1). The mean of its two levels was 1.22 eV too low (27% of the gap). This is no independent check. "]}, {"quantity": "the level +2/+1 with the passivant, in eV over the valence edge of GaN", "methods_and_checks": ["Plane-wave PAW DFT, with waves that fade out about a cutoff of 510 eV and end at 561, the one k-point (¼, ¼, ¼) and 0.01 eV of Gaussian smearing. The meta-GGA r²SCAN and the screened hybrid HSE06 each relaxed all the atoms, at a fixed lattice. The learned potential PET-MAD proposed the forms. Each defect is in its lowest held charge, and a group such as OH is whole unless a note says otherwise. A layer's band edges are calculated apart, in the same functional on a k-mesh, and lined up by the potential at its inner atoms. They are the bulk material's, and lack a thin layer's confinement, though a monolayer's are those of the lone sheet. A crystal's have r²SCAN's shift from spin–orbit coupling, which nothing else has, and a glass's lie in the tails of its bands. Against 10 measured activation energies of H₂'s reaction with dangling bonds and of the H's loss, with zero-point terms, HSE06 was 0.35 eV off on average (16% of their size). That missed our marks, but beat predicting no change between like cases. The others' mean misses were: HISS 0.36 eV (17%), r²SCAN 0.39 eV (18%). At the Si and Ge of a channel, its barriers counted from H₂ in the gas were on average 0.33 eV too low (21%), and its energies to free an H atom 0.48 eV too high (18%). Some of the measured barriers count from H₂ dissolved in the oxide, which could move that first error by 0.1 eV (6%) either way. Those are all in Si, SiGe, SiC or SiO₂, and no other material's, passivant's or step's energy was checked. r²SCAN's anharmonic X–H stretches were on average 2.6% from 12 measured ones, some of them on free surfaces. That failed our check, as it did no better between like cases than predicting no change. Against 10 measured levels of dangling bonds at Si and SiC under SiO₂, HSE06 was 0.58 eV off on average (28% of the gap). That failed our check, as it did no better between like cases than predicting no change. On Si its +1/0 levels were on average 0.31 eV too low (28%), and its 0/−1 levels 0.13 eV too high (12%). On SiC those of a C adatom over a second-layer C, which may not be the measured centre, were 2.01 eV too high (62%). On the hollow site, which was tried afterwards, its +1/0 level was 0.43 eV too low (13%), and its 0/−1 level 0.92 eV too high (28%). Against 46 measured levels of main-group defects in bulk crystals, placed in the middle of such stacks' channels, HSE06 gave a value for 43, and was 0.13 eV off on average (7% of the gap). That missed our marks, but beat predicting no change between like cases. Against 24 measured levels of transition metals placed likewise, HSE06 was 0.18 eV off on average (13% of the gap). That passed our check. Against 9 measured levels in insulators, which are less surely assigned, HSE06 gave a value for 7, and was 0.54 eV off on average (8% of the insulator's calculated gap), mostly too low. That missed our marks, but beat predicting no change between like cases. Against 36 measured valence offsets at insulators, HSE06 was 0.73 eV off on average (36% of their size), mostly too low. That missed our marks, but beat predicting no change between like cases. HSE06's isotropic hyperfine couplings were a median of 22% from 9 measured ones. That missed our marks, but beat predicting no change between like cases. For Si₃N₄ on the polar faces of GaN, the HSE06 barrier for holes from amorphous Si₃N₄ into GaN, at its (0001) face, is 0.10 eV (23%) over the median of 4 laboratories' measurements, which span 1.6 eV. For Si₃N₄ on the polar faces of GaN, the HSE06 barrier for holes from GaN into amorphous Si₃N₄, at its (000-1) face, is 0.51 eV (11% of the latter layer's calculated gap) under the median of 2 laboratories' measurements. At the nitride's K centre (a dangling bond on Si with three N behind it), HSE06 had the neutral's spin on that Si, as measured, at 6 of 6 sites, and the measured negative U at 2 of 6 sites (with no value at 1). The mean of its two levels was 1.22 eV too low (27% of the gap). This is no independent check. "]}, {"quantity": "the level +2/0 with the passivant, in eV over the valence edge of GaN", "methods_and_checks": ["Plane-wave PAW DFT, with waves that fade out about a cutoff of 510 eV and end at 561, the one k-point (¼, ¼, ¼) and 0.01 eV of Gaussian smearing. The meta-GGA r²SCAN and the screened hybrid HSE06 each relaxed all the atoms, at a fixed lattice. The learned potential PET-MAD proposed the forms. Each defect is in its lowest held charge, and a group such as OH is whole unless a note says otherwise. A layer's band edges are calculated apart, in the same functional on a k-mesh, and lined up by the potential at its inner atoms. They are the bulk material's, and lack a thin layer's confinement, though a monolayer's are those of the lone sheet. A crystal's have r²SCAN's shift from spin–orbit coupling, which nothing else has, and a glass's lie in the tails of its bands. Against 10 measured activation energies of H₂'s reaction with dangling bonds and of the H's loss, with zero-point terms, HSE06 was 0.35 eV off on average (16% of their size). That missed our marks, but beat predicting no change between like cases. The others' mean misses were: HISS 0.36 eV (17%), r²SCAN 0.39 eV (18%). At the Si and Ge of a channel, its barriers counted from H₂ in the gas were on average 0.33 eV too low (21%), and its energies to free an H atom 0.48 eV too high (18%). Some of the measured barriers count from H₂ dissolved in the oxide, which could move that first error by 0.1 eV (6%) either way. Those are all in Si, SiGe, SiC or SiO₂, and no other material's, passivant's or step's energy was checked. r²SCAN's anharmonic X–H stretches were on average 2.6% from 12 measured ones, some of them on free surfaces. That failed our check, as it did no better between like cases than predicting no change. Against 10 measured levels of dangling bonds at Si and SiC under SiO₂, HSE06 was 0.58 eV off on average (28% of the gap). That failed our check, as it did no better between like cases than predicting no change. On Si its +1/0 levels were on average 0.31 eV too low (28%), and its 0/−1 levels 0.13 eV too high (12%). On SiC those of a C adatom over a second-layer C, which may not be the measured centre, were 2.01 eV too high (62%). On the hollow site, which was tried afterwards, its +1/0 level was 0.43 eV too low (13%), and its 0/−1 level 0.92 eV too high (28%). Against 46 measured levels of main-group defects in bulk crystals, placed in the middle of such stacks' channels, HSE06 gave a value for 43, and was 0.13 eV off on average (7% of the gap). That missed our marks, but beat predicting no change between like cases. Against 24 measured levels of transition metals placed likewise, HSE06 was 0.18 eV off on average (13% of the gap). That passed our check. Against 9 measured levels in insulators, which are less surely assigned, HSE06 gave a value for 7, and was 0.54 eV off on average (8% of the insulator's calculated gap), mostly too low. That missed our marks, but beat predicting no change between like cases. Against 36 measured valence offsets at insulators, HSE06 was 0.73 eV off on average (36% of their size), mostly too low. That missed our marks, but beat predicting no change between like cases. HSE06's isotropic hyperfine couplings were a median of 22% from 9 measured ones. That missed our marks, but beat predicting no change between like cases. For Si₃N₄ on the polar faces of GaN, the HSE06 barrier for holes from amorphous Si₃N₄ into GaN, at its (0001) face, is 0.10 eV (23%) over the median of 4 laboratories' measurements, which span 1.6 eV. For Si₃N₄ on the polar faces of GaN, the HSE06 barrier for holes from GaN into amorphous Si₃N₄, at its (000-1) face, is 0.51 eV (11% of the latter layer's calculated gap) under the median of 2 laboratories' measurements. At the nitride's K centre (a dangling bond on Si with three N behind it), HSE06 had the neutral's spin on that Si, as measured, at 6 of 6 sites, and the measured negative U at 2 of 6 sites (with no value at 1). The mean of its two levels was 1.22 eV too low (27% of the gap). This is no independent check. "], "members": [{"member": "F", "HSE06": 2.31, "HISS": 2.76, "TASK": 1.98, "r²SCAN": 1.71}, {"member": "OH", "note": "In HSE06's charge +2 the group has come apart, as H294 has left it. In HSE06's charge +1 the group has come apart, as H294 has left it. In HSE06's charge 0 the group has come apart, as H294 has left it. With the passivant: In charge 0 the atoms ended in different forms in HSE06 and r²SCAN, so part of their difference is one of structure."}]}, {"quantity": "the level +1/0 with the passivant, in eV over the valence edge of GaN", "methods_and_checks": ["Plane-wave PAW DFT, with waves that fade out about a cutoff of 510 eV and end at 561, the one k-point (¼, ¼, ¼) and 0.01 eV of Gaussian smearing. The meta-GGA r²SCAN and the screened hybrid HSE06 each relaxed all the atoms, at a fixed lattice. The learned potential PET-MAD proposed the forms. Each defect is in its lowest held charge, and a group such as OH is whole unless a note says otherwise. A layer's band edges are calculated apart, in the same functional on a k-mesh, and lined up by the potential at its inner atoms. They are the bulk material's, and lack a thin layer's confinement, though a monolayer's are those of the lone sheet. A crystal's have r²SCAN's shift from spin–orbit coupling, which nothing else has, and a glass's lie in the tails of its bands. Against 10 measured activation energies of H₂'s reaction with dangling bonds and of the H's loss, with zero-point terms, HSE06 was 0.35 eV off on average (16% of their size). That missed our marks, but beat predicting no change between like cases. The others' mean misses were: HISS 0.36 eV (17%), r²SCAN 0.39 eV (18%). At the Si and Ge of a channel, its barriers counted from H₂ in the gas were on average 0.33 eV too low (21%), and its energies to free an H atom 0.48 eV too high (18%). Some of the measured barriers count from H₂ dissolved in the oxide, which could move that first error by 0.1 eV (6%) either way. Those are all in Si, SiGe, SiC or SiO₂, and no other material's, passivant's or step's energy was checked. r²SCAN's anharmonic X–H stretches were on average 2.6% from 12 measured ones, some of them on free surfaces. That failed our check, as it did no better between like cases than predicting no change. Against 10 measured levels of dangling bonds at Si and SiC under SiO₂, HSE06 was 0.58 eV off on average (28% of the gap). That failed our check, as it did no better between like cases than predicting no change. On Si its +1/0 levels were on average 0.31 eV too low (28%), and its 0/−1 levels 0.13 eV too high (12%). On SiC those of a C adatom over a second-layer C, which may not be the measured centre, were 2.01 eV too high (62%). On the hollow site, which was tried afterwards, its +1/0 level was 0.43 eV too low (13%), and its 0/−1 level 0.92 eV too high (28%). Against 46 measured levels of main-group defects in bulk crystals, placed in the middle of such stacks' channels, HSE06 gave a value for 43, and was 0.13 eV off on average (7% of the gap). That missed our marks, but beat predicting no change between like cases. Against 24 measured levels of transition metals placed likewise, HSE06 was 0.18 eV off on average (13% of the gap). That passed our check. Against 9 measured levels in insulators, which are less surely assigned, HSE06 gave a value for 7, and was 0.54 eV off on average (8% of the insulator's calculated gap), mostly too low. That missed our marks, but beat predicting no change between like cases. Against 36 measured valence offsets at insulators, HSE06 was 0.73 eV off on average (36% of their size), mostly too low. That missed our marks, but beat predicting no change between like cases. HSE06's isotropic hyperfine couplings were a median of 22% from 9 measured ones. That missed our marks, but beat predicting no change between like cases. For Si₃N₄ on the polar faces of GaN, the HSE06 barrier for holes from amorphous Si₃N₄ into GaN, at its (0001) face, is 0.10 eV (23%) over the median of 4 laboratories' measurements, which span 1.6 eV. For Si₃N₄ on the polar faces of GaN, the HSE06 barrier for holes from GaN into amorphous Si₃N₄, at its (000-1) face, is 0.51 eV (11% of the latter layer's calculated gap) under the median of 2 laboratories' measurements. At the nitride's K centre (a dangling bond on Si with three N behind it), HSE06 had the neutral's spin on that Si, as measured, at 6 of 6 sites, and the measured negative U at 2 of 6 sites (with no value at 1). The mean of its two levels was 1.22 eV too low (27% of the gap). This is no independent check. "], "members": [{"member": "F", "note": "In HSE06 these two charges are never the lowest together.", "HSE06": 2.01, "HISS": 2.59, "TASK": 1.59, "r²SCAN": 1.46}, {"member": "H", "note": "In HSE06's charge +2 the passivant has left the vacancy's neighbours, and bonds only to N276. That charge's energies and levels are those of the open vacancy with the passivant beside it. In HSE06's charge +1 the passivant has left the vacancy's neighbours, and bonds only to N276. That charge's energies and levels are those of the open vacancy with the passivant beside it.", "HSE06": 2.1, "HISS": 2.41, "TASK": 1.34, "r²SCAN": 1.51}, {"member": "H and F", "note": "In HSE06 these two charges are never the lowest together.", "HSE06": 4.42, "HISS": 5.17, "TASK": 4.45, "r²SCAN": 3.84}, {"member": "OH", "note": "In HSE06 these two charges are never the lowest together. In HSE06's charge +2 the group has come apart, as H294 has left it. In HSE06's charge +1 the group has come apart, as H294 has left it. In HSE06's charge 0 the group has come apart, as H294 has left it. With the passivant: In charge 0 the atoms ended in different forms in HSE06 and r²SCAN, so part of their difference is one of structure.", "HSE06": 1.97, "HISS": 2.41, "TASK": 1.54, "r²SCAN": 1.41}], "agreement": {"margin": 0.05, "HISS against HSE06": {"on_each_member's_sign": {"agree": 4, "disagree": 0}, "on_each_pair's_order": {"agree": 3, "disagree": 1, "too_close_to_tell": 2}, "mean_difference": 0.52, "mean_absolute_difference_as_percent_of_the_mean_size": 19.8, "mean_absolute_difference_in_changes_between_members_as_percent_of_their_mean_size": 19.6}, "TASK against HSE06": {"on_each_member's_sign": {"agree": 4, "disagree": 0}, "on_each_pair's_order": {"agree": 3, "disagree": 2, "too_close_to_tell": 1}, "mean_difference": -0.395, "mean_absolute_difference_as_percent_of_the_mean_size": 15.6, "mean_absolute_difference_in_changes_between_members_as_percent_of_their_mean_size": 32.0}, "r²SCAN against HSE06": {"on_each_member's_sign": {"agree": 4, "disagree": 0}, "on_each_pair's_order": {"agree": 4, "disagree": 0, "too_close_to_tell": 2}, "mean_difference": -0.57, "mean_absolute_difference_as_percent_of_the_mean_size": 21.7, "mean_absolute_difference_in_changes_between_members_as_percent_of_their_mean_size": 1.9}}}]}